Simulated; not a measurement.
{"formula": "Sr2MgIn4Ga3", "space_group": "P-4m2", "property": "plasma frequency and Fermi velocity", "method": {"name": "r²SCAN", "program": "The DFT code and BoltzTraP2 26.3.1", "known_error": "In our tests on 28 metals, its plasma frequencies missed the measured ones by 13% in the median and were mostly too high, most of all in the magnets Fe and FeSn, at 1.7 and 2.6 times the measured."}, "notes": ["BoltzTraP2 interpolated the bands from 3759 irreducible k-points. The sums over the Fermi surface are at 300 K, without spin–orbit coupling. The plasma frequency is Drude's, unscreened. All electrons are taken to have one mean free path λ, which isn't calculated. Correlations that make electrons heavier are left out."], "structure": {"cell": {"a": 4.639, "c": 11.812}, "sites": [["Sr", "2g", 0, 0.5, 0.2566], ["Mg", "1a", 0, 0, 0], ["In", "1c", 0.5, 0.5, 0.5], ["In", "1d", 0, 0, 0.5], ["In", "2g", 0, 0.5, 0.8607], ["Ga", "1b", 0.5, 0.5, 0], ["Ga", "2g", 0, 0.5, 0.6358]], "relaxed_in": "r²SCAN", "starting_structure": "a calculated one from the Alexandria database"}, "values": {"plasma_frequency_eV": 4.01, "rms_fermi_velocity_1e5_m_per_s": 8.27, "resistivity_times_mean_free_path_1e-16_ohm_m2": 26.6, "lowest_plasma_frequency_eV": 2.23, "highest_plasma_frequency_eV": 4.66, "resistivity_times_mean_free_path_along_best_axis_1e-16_ohm_m2": 20.4, "resistivity_times_mean_free_path_along_worst_axis_1e-16_ohm_m2": 67.8}, "ground_state": {"method": "r²SCAN", "program": "dft", "energy_above_hull_meV_per_atom": 37, "magnetic_order": "none"}, "notes_on_the_results": {"notes": ["The plasma frequency is 4.66 eV in the ab plane and 2.23 along c, with a root mean square of 4.01. On their own k-mesh, these sums have 0.23 states per eV and atom at the Fermi level.", "The resistivity times λ is 20.4 × 10⁻¹⁶ Ω m² in the ab plane and 67.8 along c, with a harmonic mean of 26.6."]}, "run_times": {"this_property": ["r²SCAN single point with band energies (10 atoms, 196 k-points, bands at 40 k-points): 33 s on 4 vCPUs (AMD EPYC).", "r²SCAN single point with band energies, 11 runs (10 atoms, 196 k-points): from 13 s (bands at 92 k-points) to 95 s (bands at 1,879 k-points) on 16 vCPUs (AMD EPYC), summing to 7.4 min.", "BoltzTraP2, band interpolation and Boltzmann transport, 5 runs (10 atoms, 5 bands): from 4 s (40 irreducible k-points) to 14 s (1,350 irreducible k-points) on 4 vCPUs (Intel Xeon), summing to 33 s.", "BoltzTraP2, band interpolation and Boltzmann transport (10 atoms, 5 bands, 3,759 irreducible k-points): 2.6 min on 32 vCPUs (AMD EPYC).", "Together these used 3.5 vCPU-hours."]}}